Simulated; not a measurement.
{"formula": "Sm2Cu(SO4)2(TeO3)2", "space_group": "P-1", "property": "dielectric response", "method": {"name": "r²SCAN finite displacements for the vibrations and the Born charges, by forces and Berry phases, and HSE06 perturbation theory for the electronic permittivity, at 0 K, in its magnetic order", "program": "our DFT code", "known_error": "In our tests of this method on magnetic insulators in which HSE06 gave a value, most of them with a U, the electronic permittivity was typically 5% from the measured one (12 crystals, whose mean errors reached 10%), and the static one typically 7% (15, many measured at room temperature, whose mean errors reached 21%), but no tested crystal had 4f in the core."}, "notes": ["Perturbation theory here doesn't take r²SCAN with spin, so the electronic permittivity is HSE06's, on the same structure.", "The indices and the reflectance, at normal incidence, hold well below the gap and above the vibrations, and the polarisability is by Clausius and Mossotti's relation. A single permittivity is a mean over directions, and the single index and the reflectance follow from the mean electronic permittivity. The principal indices are listed lowest first, and the birefringence is their spread.", "Tensors have x along a and y in the plane of a and b, and a Born tensor is that of the atom at its site's listed position, with a row for each direction of the field. An element's sites are numbered in the structure's order.", "The listed frequencies are harmonic, at Γ and transverse, with each degenerate set given once. Stability away from Γ wasn't calculated.", "The values leave out spin–orbit coupling.", "The remaining notes are on the crystal's structure and ground state.", "Sm is calculated as trivalent, with its 4f electrons held in the core, so their moment and levels are left out. Its PAW file is pslibrary's, regenerated with an added f projector that was set by agreement with VASP.", "Sm's empty 4f level may really lie below the conduction band, and narrow the gap.", "The ground state's values with spin–orbit coupling are our DFT code's without it, plus the changes that VASP finds in r²SCAN, since our DFT code can't add it with our PAW files that hold 4f electrons in the core.", "r²SCAN can choose the wrong magnetic order, or give one to a crystal that really has none."], "caution": "The crystal's structure or ground state is in some doubt; see the notes after the results.", "values": {"static_permittivity": 8.9, "electronic_permittivity": 3.28, "ionic_permittivity": 5.61, "refractive_index": 1.81, "principal_refractive_indices": [1.745, 1.832, 1.858], "birefringence": 0.113, "reflectance_below_the_gap": 0.083, "electronic_polarisability_Å3_per_formula_unit": 29.9, "static_permittivity_tensor": [[9.7, 0.29, 0.02], [0.29, 8.57, -0.86], [0.02, -0.86, 8.41]], "electronic_permittivity_tensor": [[3.45, 0.02, 0.01], [0.02, 3.16, -0.15], [0.01, -0.15, 3.25]], "born_charges_e": [{"site": "Sm", "mean": 4.2, "tensor": [[4.26, -0.13, 0.12], [0.16, 3.95, 0.21], [-0.02, 0.03, 4.4]]}, {"site": "Cu", "mean": 1.99, "tensor": [[2.43, 0.03, -0.22], [-0.17, 1.69, -0.43], [-0.07, 0.02, 1.83]]}, {"site": "Te", "mean": 3.74, "tensor": [[4.43, 0.06, -0.12], [0.18, 3.46, -0.73], [0.05, -0.95, 3.34]]}, {"site": "S", "mean": 3.81, "tensor": [[3.64, -0.02, 0.47], [-0.25, 3.93, 0.6], [-0.11, 0.48, 3.86]]}, {"site": "O1", "mean": -1.67, "tensor": [[-1.29, 0, -0.2], [0.1, -1.58, -0.92], [0.01, -0.87, -2.14]]}, {"site": "O2", "mean": -1.71, "tensor": [[-1.61, -0.22, -0.51], [-0.3, -2.24, -0.12], [-0.43, -0.05, -1.28]]}, {"site": "O3", "mean": -1.78, "tensor": [[-1.46, 0.22, -0.75], [0.27, -2.13, 0.44], [-0.62, 0.4, -1.74]]}, {"site": "O4", "mean": -1.87, "tensor": [[-2.16, 0.75, 0.28], [0.44, -1.73, 0.24], [-0.13, 0.74, -1.73]]}, {"site": "O5", "mean": -2.04, "tensor": [[-1.68, 0.07, 0.95], [-0.4, -2.0, 0.93], [1.01, 0.52, -2.44]]}, {"site": "O6", "mean": -1.97, "tensor": [[-2.81, -1.11, -0.74], [-0.59, -1.31, -0.09], [-0.32, -0.04, -1.8]]}, {"site": "O7", "mean": -1.71, "tensor": [[-2.53, 0.36, 0.61], [0.48, -1.2, -0.34], [0.61, -0.26, -1.4]]}], "infrared_active_frequencies_cm-1": [90, 95, 123, 137, 158, 165, 169, 179, 185, 208, 208, 234, 247, 285, 310, 398, 401, 429, 489, 492, 577, 597, 608, 653, 682, 745, 981, 1044, 1121, 1190], "permittivity_that_each_adds": [0.15, 0.17, 0.4, 0.25, 0.4, 0.72, 0.08, 0.35, 0.22, 0.12, 0.56, 0.2, 0.13, 0.28, 0.28, 0.01, 0.06, 0.16, 0.12, 0.04, 0.02, 0.11, 0.2, 0.12, 0.13, 0.05, 0.03, 0.06, 0.09, 0.1], "other_optical_frequencies_cm-1": [71, 91, 103, 113, 126, 138, 147, 168, 173, 180, 201, 211, 226, 267, 325, 369, 423, 426, 457, 493, 591, 597, 619, 656, 692, 757, 998, 1068, 1117, 1180], "highest_polar_longitudinal_frequency_cm-1": 1251}, "structure": {"cell": {"a": 5.207, "b": 7.946, "c": 8.245, "alpha": 62.16, "beta": 74.19, "gamma": 85.52}, "sites": [["Sm", "2i", 0.0672, 0.2492, 0.5204], ["Cu", "1a", 0, 0, 0], ["Te", "2i", 0.4917, 0.731, 0.1492], ["S", "2i", 0.2547, 0.7448, 0.7541], ["O", "2i", 0.1371, 0.7446, 0.9362], ["O", "2i", 0.149, 0.5834, 0.7435], ["O", "2i", 0.1781, 0.9179, 0.5963], ["O", "2i", 0.2541, 0.928, 0.1521], ["O", "2i", 0.2606, 0.5621, 0.3845], ["O", "2i", 0.2708, 0.1851, 0.7627], ["O", "2i", 0.4522, 0.2594, 0.2816]], "relaxed_in": "r²SCAN", "starting_structure": "a measured one from the Crystallography Open Database"}, "ground_state": {"method": "r²SCAN", "program": "our DFT code", "energy_above_hull_meV_per_atom": 0, "magnetic_order_without_4f_moments": "antiferromagnetic"}, "notes_on_the_results": {"notes": ["Of the 5.61 that the ions add to the mean permittivity, 0.72 comes from the vibration at 165 cm⁻¹ (kinetic energy 46% O, 21% Sm, 12% S, 11% Te and 11% Cu) and 0.56 from that at 208 cm⁻¹ (59% O and 29% Sm). The lowest vibration that adds 0.1 or more is at 90 cm⁻¹ (26% Te, 25% Sm, 24% O and 19% Cu), and adds 0.15. The polar vibrations' mean frequency, weighted by what each adds and taken over inverse squares, is 182 cm⁻¹.", "The lowest optical vibration's kinetic energy is 53% O, 31% Sm and 11% Te, and the highest one's 55% O and 45% S.", "The structure's symmetry forbids piezoelectricity.", "For comparison, the crystal was relaxed again and calculated wholly in PBEsol, with a U of 7 eV on Cu. Its volume there is 2.0% smaller. Its gap on the k-mesh is then 2.27 eV. That gives a mean electronic permittivity of 3.83 and a static one of 10.5, with the lowest vibration at 77 cm⁻¹. That relaxation, and any run in PBEsol with phonons or Berry phases, count in this record's times, but not in its values.", "The remaining notes are on the crystal's structure and ground state.", "Without a U, the gap in r²SCAN of a compound with moments on an open d shell can be several times too narrow."]}, "run_times": {"this_property": ["Our DFT code, r²SCAN finite-difference Γ-point phonons with their ground state (42 atoms, 32 k-points, spin-polarised): 4.5 h on 16 vCPUs (Intel Xeon).", "Our DFT code, r²SCAN single point with Berry-phase polarisation, 64 runs (42 atoms, 48 k-points, spin-polarised): 64 s to 3.6 min each on 16 vCPUs, summing to 1.9 h.", "Our DFT code, HSE06 single point (42 atoms, 12 k-points, spin-polarised): 20 min on 16 vCPUs (AMD EPYC).", "Our DFT code, HSE06 DFPT permittivity and Born charges with their ground state (42 atoms, 12 k-points, spin-polarised): 37 min on 32 vCPUs (AMD EPYC).", "Our DFT code, PBEsol+U single point, 3 runs (42 atoms, spin-polarised): from 15 s (18 k-points) to 1.9 min (80 k-points) on 16 vCPUs, summing to 2.8 min.", "Our DFT code, PBEsol+U search for the lowest filling of the orbitals (42 atoms, 8 k-points, spin-polarised, light settings): 26 s on 4 vCPUs (AMD EPYC).", "Our DFT code, PBEsol+U relaxation (42 atoms, 18 k-points, spin-polarised, 10 steps): 4.2 min on 16 vCPUs (Intel Xeon).", "Our DFT code, PBEsol+U single point with band energies, 3 runs (42 atoms, 80 k-points, spin-polarised): from 71 s (bands at 15 k-points) to 91 s (bands at 87 k-points) on 16 vCPUs (AMD EPYC), summing to 4.2 min.", "Our DFT code, PBEsol+U DFPT Γ-point phonons, permittivity and Born charges with their ground state (42 atoms, 32 k-points, 32-point k-mesh for the field's response in a reduced basis, spin-polarised): 3.2 h on 32 vCPUs (Intel Xeon).", "Together these used 231 vCPU-hours."]}}